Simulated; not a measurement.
{"formula": "Fe2NiSi", "space_group": "I4/mmm", "property": "orbital make-up of the electronic states", "method": {"name": "r²SCAN, with Löwdin's projections of the states", "program": "our DFT code", "known_error": "In our tests on 61 crystals, our DFT code and VASP agreed within 0.05 eV on a centre and 1 point on a share nine times in ten, but another choice of orbitals often changes a share by 10 to 60% of itself, and typically moves a centre by 0.1 eV, or by 0.3 for an early metal's d and 0.7 for a metal's p."}, "notes": ["Our DFT code projects the states on free atoms' orbitals, made orthogonal by Löwdin's method, and our own script averages over energy, so counts and shares are approximate.", "A shell's centre is the mean energy of the middle 80% of its filled states, over all its element's atoms, and its marks are the means around their 10% and 90% points. Its count includes its share of the bonds, so a formally empty shell has one too.", "Energies are from the Fermi level, and states are counted down to −12 eV, or −17 for Si 3p. A shell may have gaps between its marks, so its centre is a mean and needn't be a level. Weight in a distant band can pull a mark far out, and the centre too.", "Densities of states are of both spins, and are converged to about 5%, except beside narrow peaks and in dips. Those at the Fermi level are averaged over about 0.1 eV, so beside a steep edge they take in its tail.", "The rest of the states lies in shells that aren't named, such as most elements' outer s, or in no orbital, as between the atoms. Most metals' empty p shells aren't projected on, so their neighbours' counts and shares take in part of that weight.", "The remaining notes are on the crystal's structure and ground state.", "r²SCAN puts the magnetic metals Cr, Fe and Co too low in energy beside many of their compounds, so one that has been made can seem unstable, most of all where that element is among its competing phases.", "r²SCAN can give a metal moments that are too large, or that the real one lacks, and can choose the wrong order."], "caution": "The crystal's structure or ground state is in some doubt; see the notes after the results.", "values": {"filled_shells": {"Fe 3d": {"electrons_per_atom": 6.8, "centre_eV": -2.8, "lower_mark_eV": -5.1, "upper_mark_eV": -0.8}, "Ni 3d": {"electrons_per_atom": 8.9, "centre_eV": -2.35, "lower_mark_eV": -4.4, "upper_mark_eV": -0.9}, "Si 3p": {"electrons_per_atom": 3.2, "centre_eV": -4.77, "lower_mark_eV": -7.3, "upper_mark_eV": -1.4}}, "states_at_the_fermi_level_per_eV_per_atom": 0.34, "mean_states_per_eV_per_atom_in_ranges_from_the_fermi_level": {"−1.5 to 0 eV": 0.97, "−0.3 to 0 eV": 0.41, "0 to 0.3 eV": 0.32, "0 to 1.5 eV": 0.61}, "shares_at_the_fermi_level_percent": {"Fe 3d": 53, "Ni 3d": 18, "Si 3p": 14, "the rest": 15}, "states_at_the_fermi_level_per_eV_per_atom_of_its_element": {"Fe 3d": 0.36, "Ni 3d": 0.25, "Si 3p": 0.19}}, "structure": {"cell": {"a": 3.438, "c": 7.519}, "sites": [["Fe", "4d", 0, 0.5, 0.25], ["Ni", "2a", 0, 0, 0], ["Si", "2b", 0, 0, 0.5]], "relaxed_in": "r²SCAN", "starting_structure": "a calculated one from the Alexandria database"}, "ground_state": {"method": "r²SCAN", "program": "our DFT code", "energy_above_hull_meV_per_atom": 31, "magnetic_order": "ferromagnetic"}, "notes_on_the_results": {"notes": ["Within 1.5 eV of the Fermi level the density of states, per eV and atom and averaged over about 0.1 eV, is highest (1.41) at −1.25 eV. Within 1.5 eV of the Fermi level it is lowest (0.31) at +0.15 eV.", "The remaining notes are on the crystal's structure and ground state.", "Another structure of this formula, one from the Materials Project in space group F-43m, lies 18 meV per atom below the crystal."]}, "run_times": {"this_property": ["Our DFT code, r²SCAN single point with density of states (4 atoms, 11×11×11 k-mesh, 21×21×21 k-mesh for the density of states, spin-polarised): 31 s on 16 vCPUs (Intel Xeon)."]}}